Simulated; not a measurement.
{"formula": "Mg3Au", "space_group": "P6_3/mmc", "property": "shifts of the vibrations at Γ with pressure", "method": {"name": "harmonic modes at Γ, from force constants by perturbation theory in r²SCAN, in cells with 2% less and more volume, with the shape and atoms relaxed", "program": "The DFT code, with our own scripts for the modes and their slopes", "known_error": "In our only test on a metal, Sb, the slope was nearly twice the measured one, while in 14 insulators without moments, half of 62 measured slopes, all under 10 cm⁻¹ per GPa, were met within 0.4."}, "notes": ["A Grüneisen parameter is −d ln ν/d ln V, and a slope is that times the frequency over the bulk modulus, both at zero pressure and 0 K.", "In our tests, two codes' Grüneisen parameters differed by up to 0.15 for lines above 170 cm⁻¹, and mostly by up to 0.4 for those from 90 to 150, and none under 90 was compared. For a line near 90 cm⁻¹ that pressure softens fast, they were −5.9 and −4.4.", "In our tests on 20 non-magnetic metals in r²SCAN, 1.5 times the k-points along each axis changed the highest line's Grüneisen parameter by 3% or less in 18, and by 10 and 14% in the other two.", "The k-points can move a metal's low modes far: in our tests a denser mesh raised one by half in one metal, and made a large imaginary one real in another.", "The values leave out spin–orbit coupling.", "The remaining notes are on the crystal's structure and ground state.", "A real form can lie above another if it is made at high pressure or temperature. DFT can also misrank two forms, as r²SCAN puts rutile above anatase, and hcp Co above bcc."], "caution": "Some of these results are doubtful; see the notes after them.", "structure": {"cell": {"a": 4.675, "c": 8.461}, "sites": [["Mg", "2b", 0, 0, 0.25], ["Mg", "4f", "1/3", "2/3", 0.5771], ["Au", "2c", "1/3", "2/3", 0.25]], "relaxed_in": "r²SCAN", "starting_structure": "a calculated one from the Materials Project"}, "values": {"highest_mode_slope_cm-1_per_GPa": 7.2, "highest_mode_gruneisen_parameter": 1.56, "least_gruneisen_parameter_of_modes_from_50_cm-1": 0.2, "modes": [{"frequency_cm-1": 53, "symmetry": "B1g", "allowed_in": "neither Raman nor infrared", "gruneisen_parameter": 0.2, "slope_cm-1_per_GPa": 0.2, "kinetic_energy_and_motion": "Au 64%, Mg 36%"}, {"frequency_cm-1": 54, "symmetry": "E2g", "allowed_in": "Raman", "gruneisen_parameter": 1.8, "slope_cm-1_per_GPa": 1.5, "kinetic_energy_and_motion": "Au 94%"}, {"frequency_cm-1": 106, "symmetry": "B1g", "allowed_in": "neither Raman nor infrared", "gruneisen_parameter": 1.3, "slope_cm-1_per_GPa": 2.1, "kinetic_energy_and_motion": "Mg 66%, Au 34%"}, {"frequency_cm-1": 124, "symmetry": "A2u", "allowed_in": "infrared", "gruneisen_parameter": 0.8, "slope_cm-1_per_GPa": 1.4, "kinetic_energy_and_motion": "Mg 81%, Au 19%"}, {"frequency_cm-1": 124, "symmetry": "E1u", "allowed_in": "infrared", "gruneisen_parameter": 2.4, "slope_cm-1_per_GPa": 4.7, "kinetic_energy_and_motion": "Mg 76%, Au 24%"}, {"frequency_cm-1": 136, "symmetry": "E2u", "allowed_in": "neither Raman nor infrared", "gruneisen_parameter": 1.9, "slope_cm-1_per_GPa": 3.9, "kinetic_energy_and_motion": "Mg 100%"}, {"frequency_cm-1": 199, "symmetry": "A2u", "allowed_in": "infrared", "gruneisen_parameter": 1.95, "slope_cm-1_per_GPa": 6.0, "kinetic_energy_and_motion": "Mg 92%"}, {"frequency_cm-1": 213, "symmetry": "E2g", "allowed_in": "Raman", "gruneisen_parameter": 1.71, "slope_cm-1_per_GPa": 5.7, "kinetic_energy_and_motion": "Mg 96%"}, {"frequency_cm-1": 231, "symmetry": "B1g", "allowed_in": "neither Raman nor infrared", "gruneisen_parameter": 1.65, "slope_cm-1_per_GPa": 5.9, "kinetic_energy_and_motion": "Mg 98%"}, {"frequency_cm-1": 235, "symmetry": "E1g", "allowed_in": "Raman", "gruneisen_parameter": 1.36, "slope_cm-1_per_GPa": 5.0, "kinetic_energy_and_motion": "Mg 100%"}, {"frequency_cm-1": 269, "symmetry": "B2u", "allowed_in": "neither Raman nor infrared", "gruneisen_parameter": 1.66, "slope_cm-1_per_GPa": 6.9, "kinetic_energy_and_motion": "Mg 100%"}, {"frequency_cm-1": 280, "symmetry": "E1u", "allowed_in": "infrared", "gruneisen_parameter": 1.75, "slope_cm-1_per_GPa": 7.6, "kinetic_energy_and_motion": "Mg 97%"}, {"frequency_cm-1": 293, "symmetry": "A1g", "allowed_in": "Raman", "gruneisen_parameter": 1.59, "slope_cm-1_per_GPa": 7.2, "kinetic_energy_and_motion": "Mg 100%"}, {"frequency_cm-1": 295, "symmetry": "E2g", "allowed_in": "Raman", "gruneisen_parameter": 1.56, "slope_cm-1_per_GPa": 7.2, "kinetic_energy_and_motion": "Mg 98%"}], "bulk_modulus_GPa": 64, "percent_change_of_axes_for_1_percent_of_volume": {"a": 0.33, "c": 0.33}}, "ground_state": {"method": "r²SCAN", "program": "dft", "energy_above_hull_meV_per_atom": 19, "magnetic_order": "none"}, "notes_on_the_results": {"notes": ["If it's really a metal, free electrons largely hide the infrared lines.", "Its harmonic spectrum, by frozen waves, has a mode of 78i cm⁻¹ at K, so the crystal may distort at 0 K, and all of this is for the undistorted structure.", "The remaining notes are on the crystal's structure and ground state.", "The crystal lies 19 meV per atom above another structure of this formula, a measured one (COD 1510235) in space group P-3c1."]}, "run_times": {"this_property": ["r²SCAN relaxation in a fixed cell, 5 runs (8 atoms, 726 k-points): from 7 s (3 steps) to 13 s (2 steps) on 16 vCPUs (Intel Xeon), summing to 49 s.", "r²SCAN DFPT Γ-point phonons with their ground state, 3 runs (8 atoms, 726 k-points): 4.0 to 5.2 min each on 16 vCPUs (Intel Xeon), summing to 14 min.", "Together these used 4.0 vCPU-hours."]}}